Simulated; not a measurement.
{"series": "Light impurities in Mo, between the sites", "what_changes": "the guest", "about": "These values are gathered from the members' own records, and the series may have further members that aren't given here. A pair of members is compared in the methods that have both. The methods disagree on it if two put it in opposite orders, each by more than any stated margin, and it's otherwise too close to tell if one is within that margin. Signs are counted likewise. A percentage is null where the mean size is within the margin. Agreement between methods doesn't show that they're right.", "quantities": [{"quantity": "the static solution energy from the guest's element, in eV", "methods_and_checks": [{"for": ["H"], "about": "Calculated in VASP, in an ideal crystal, at r²SCAN's structures, which began from learned potentials' searches. The other methods are single points. A check against measurements of hydrogen in metals met our marks for the heats of solution, solubilities and vacancies' binding or dissociation energies."}, {"for": ["He"], "about": "Calculated in VASP, in an ideal crystal, at r²SCAN's structures, which began from learned potentials' searches. The other methods are single points. A check against measurements of helium in metals had too few cases for a verdict."}, {"for": ["B", "C", "N", "O"], "about": "Calculated in VASP, in an ideal crystal, at r²SCAN's structures, which began from learned potentials' searches. The other methods are single points. A check against measurements of B, C, N or O in metals missed our marks for the heats of solution."}, {"for": ["F", "P", "S", "Cl", "Ar", "Br", "I"], "about": "Calculated in VASP, in an ideal crystal, at r²SCAN's structures, which began from learned potentials' searches. The other methods are single points. We found no sound measurement for this sort of guest and host, so these values are unchecked."}], "members": [{"member": "H", "note": "The guest's element is taken as H₂ gas.", "r²SCAN": 0.61, "r²SCAN+rVV10": 0.59, "PBEsol": 0.47, "RPBE": 0.73}, {"member": "He", "note": "The guest's element is taken as He gas.", "r²SCAN": 5.38, "r²SCAN+rVV10": 5.39, "PBEsol": 5.18, "RPBE": 5.48}, {"member": "B", "note": "The guest's element is taken as α-rhombohedral B.", "r²SCAN": 1.71, "r²SCAN+rVV10": 1.76, "PBEsol": 1.67, "RPBE": 1.53}, {"member": "C", "note": "The guest's element is taken as diamond, which is not its standard state.", "r²SCAN": 1.42, "r²SCAN+rVV10": 1.46, "PBEsol": 1.33, "RPBE": 1.26}, {"member": "N", "note": "The guest's element is taken as N₂ gas.", "r²SCAN": 0.58, "r²SCAN+rVV10": 0.47, "PBEsol": 0.29, "RPBE": 0.95}, {"member": "O", "note": "The guest's element is taken as O₂ gas.", "r²SCAN": -0.22, "r²SCAN+rVV10": -0.3, "PBEsol": -0.25, "RPBE": 0.3}, {"member": "F", "note": "The guest's element is taken as F₂ gas.", "r²SCAN": 1.43, "r²SCAN+rVV10": 1.4, "PBEsol": 1.68, "RPBE": 1.98}, {"member": "P", "note": "The guest's element is taken as P₂ gas, which is not its standard state.", "r²SCAN": 2.93, "r²SCAN+rVV10": 2.85, "PBEsol": 2.66, "RPBE": 3.0}, {"member": "S", "note": "The guest's element is taken as S₂ gas, which is not its standard state.", "r²SCAN": 3.35, "r²SCAN+rVV10": 3.25, "PBEsol": 2.9, "RPBE": 3.41}, {"member": "Cl", "note": "The guest's element is taken as Cl₂ gas.", "r²SCAN": 6.17, "r²SCAN+rVV10": 6.08, "PBEsol": 5.78, "RPBE": 6.27}, {"member": "Ar", "note": "The guest's element is taken as Ar gas.", "r²SCAN": 12.87, "r²SCAN+rVV10": 12.8, "PBEsol": 12.21, "RPBE": 12.87}, {"member": "Br", "note": "The guest's element is taken as Br₂ gas, which is not its standard state. Its own record lists a doubt.", "r²SCAN": 8.63, "r²SCAN+rVV10": 8.55, "PBEsol": 8.04, "RPBE": 8.5}, {"member": "I", "note": "The guest's element is taken as I₂ gas, which is not its standard state. Its own record lists a doubt.", "r²SCAN": 11.01, "r²SCAN+rVV10": 10.92, "PBEsol": 10.29, "RPBE": 10.65}], "agreement": {"margin": 0.03, "all methods": {"on_each_member's_sign": {"agree": 12, "disagree": 1}, "on_each_pair's_order": {"agree": 75, "disagree": 3}}, "r²SCAN+rVV10 against r²SCAN": {"on_each_member's_sign": {"agree": 13, "disagree": 0}, "on_each_pair's_order": {"agree": 76, "disagree": 0, "too_close_to_tell": 2}, "mean_absolute_difference_as_percent_of_the_mean_size": 1.5, "mean_absolute_difference_in_changes_between_members_as_percent_of_their_mean_size": 1.3}, "PBEsol against r²SCAN": {"on_each_member's_sign": {"agree": 13, "disagree": 0}, "on_each_pair's_order": {"agree": 75, "disagree": 0, "too_close_to_tell": 3}, "mean_difference": -0.278, "mean_absolute_difference_as_percent_of_the_mean_size": 7.3, "mean_absolute_difference_in_changes_between_members_as_percent_of_their_mean_size": 6.9}, "RPBE against r²SCAN": {"on_each_member's_sign": {"agree": 12, "disagree": 1}, "on_each_pair's_order": {"agree": 75, "disagree": 1, "too_close_to_tell": 2}, "mean_difference": 0.0815, "mean_absolute_difference_as_percent_of_the_mean_size": 4.8, "mean_absolute_difference_in_changes_between_members_as_percent_of_their_mean_size": 6.5}}}, {"quantity": "the static migration barrier in the easiest direction, in eV", "methods_and_checks": [{"for": ["H"], "about": "Calculated in VASP, in an ideal crystal, at r²SCAN's structures, which began from learned potentials' searches. The other methods are single points. A check against measurements of hydrogen in metals missed our marks for the activation energies."}, {"for": ["He", "F", "P", "S", "Cl", "Ar", "Br", "I"], "about": "Calculated in VASP, in an ideal crystal, at r²SCAN's structures, which began from learned potentials' searches. The other methods are single points. We found no sound measurement for this sort of guest and host, so these values are unchecked."}, {"for": ["B", "C", "N", "O"], "about": "Calculated in VASP, in an ideal crystal, at r²SCAN's structures, which began from learned potentials' searches. The other methods are single points. A check against measurements of B, C, N or O in metals missed our marks for the diffusivities."}], "members": [{"member": "H", "r²SCAN": 0.17, "r²SCAN+rVV10": 0.17, "PBEsol": 0.16, "RPBE": 0.16}, {"member": "He", "note": "With vacancies in equilibrium, r²SCAN has only about 10^-4 of the guests as interstitials at 400 °C. Its own record lists a doubt.", "r²SCAN": 0.08, "r²SCAN+rVV10": 0.08, "PBEsol": 0.07, "RPBE": 0.06}, {"member": "B", "r²SCAN": 1.28, "r²SCAN+rVV10": 1.29, "PBEsol": 1.24, "RPBE": 1.2}, {"member": "C", "r²SCAN": 1.34, "r²SCAN+rVV10": 1.35, "PBEsol": 1.38, "RPBE": 1.28}, {"member": "N", "r²SCAN": 0.82, "r²SCAN+rVV10": 0.85, "PBEsol": 0.87, "RPBE": 0.75}, {"member": "O", "note": "Its own record lists a doubt.", "r²SCAN": 0.02, "r²SCAN+rVV10": 0.04}, {"member": "F", "note": "With vacancies in equilibrium, r²SCAN has only about 10^-4 of the guests as interstitials at 400 °C.", "r²SCAN": 0.19, "r²SCAN+rVV10": 0.2, "PBEsol": 0.21, "RPBE": 0.19}, {"member": "P", "note": "With vacancies in equilibrium, r²SCAN has only about 10^-30 of the guests as interstitials at 400 °C. Its own record lists a doubt.", "r²SCAN": 0.34, "r²SCAN+rVV10": 0.33, "PBEsol": 0.26, "RPBE": 0.27}, {"member": "S", "note": "With vacancies in equilibrium, r²SCAN has only about 10^-21 of the guests as interstitials at 400 °C. Its own record lists a doubt.", "r²SCAN": 0.26, "r²SCAN+rVV10": 0.26, "PBEsol": 0.25, "RPBE": 0.23}, {"member": "Cl", "note": "With vacancies in equilibrium, r²SCAN has only about 10^-23 of the guests as interstitials at 400 °C.", "r²SCAN": 0.14, "r²SCAN+rVV10": 0.14, "PBEsol": 0.12, "RPBE": 0.13}, {"member": "Ar", "note": "With vacancies in equilibrium, r²SCAN has only about 10^-33 of the guests as interstitials at 400 °C.", "r²SCAN": 0.2, "r²SCAN+rVV10": 0.19, "PBEsol": 0.16, "RPBE": 0.18}, {"member": "Br", "note": "With vacancies in equilibrium, r²SCAN has only about 10^-39 of the guests as interstitials at 400 °C. Its own record lists a doubt.", "r²SCAN": 0.04, "r²SCAN+rVV10": 0.04}, {"member": "I", "note": "With vacancies in equilibrium, r²SCAN has only about 10^-55 of the guests as interstitials at 400 °C. Its own record lists a doubt.", "r²SCAN": 0.55, "r²SCAN+rVV10": 0.56, "PBEsol": 0.58, "RPBE": 0.53}]}, {"quantity": "log₁₀ of a lone interstitial's diffusivity in m²/s, in the fastest direction at 400 °C, by transition-state theory with the guest's own vibrations", "methods_and_checks": [{"for": ["H"], "about": "Calculated in VASP, in an ideal crystal, at r²SCAN's structures, which began from learned potentials' searches. The other methods are single points. A check against measurements of hydrogen in metals missed our marks for the activation energies."}, {"for": ["He", "F", "P", "S", "Cl", "Ar", "Br", "I"], "about": "Calculated in VASP, in an ideal crystal, at r²SCAN's structures, which began from learned potentials' searches. The other methods are single points. We found no sound measurement for this sort of guest and host, so these values are unchecked."}, {"for": ["B", "C", "N", "O"], "about": "Calculated in VASP, in an ideal crystal, at r²SCAN's structures, which began from learned potentials' searches. The other methods are single points. A check against measurements of B, C, N or O in metals missed our marks for the diffusivities."}], "members": [{"member": "H", "r²SCAN": -7.9, "r²SCAN+rVV10": -7.9, "PBEsol": -7.8, "RPBE": -7.8}, {"member": "He", "note": "With vacancies in equilibrium, r²SCAN has only about 10^-4 of the guests as interstitials at 400 °C. Its own record lists a doubt.", "r²SCAN": -7.8, "r²SCAN+rVV10": -7.8, "PBEsol": -7.7, "RPBE": -7.6}, {"member": "B", "r²SCAN": -16.1, "r²SCAN+rVV10": -16.1, "PBEsol": -15.8, "RPBE": -15.5}, {"member": "C", "r²SCAN": -16.6, "r²SCAN+rVV10": -16.7, "PBEsol": -16.8, "RPBE": -16.1}, {"member": "N", "r²SCAN": -13.0, "r²SCAN+rVV10": -13.2, "PBEsol": -13.4, "RPBE": -12.5}, {"member": "O", "note": "Its own record lists a doubt.", "r²SCAN": -8.3, "r²SCAN+rVV10": -8.4}, {"member": "F", "note": "With vacancies in equilibrium, r²SCAN has only about 10^-4 of the guests as interstitials at 400 °C.", "r²SCAN": -8.5, "r²SCAN+rVV10": -8.5, "PBEsol": -8.6, "RPBE": -8.4}, {"member": "P", "note": "With vacancies in equilibrium, r²SCAN has only about 10^-30 of the guests as interstitials at 400 °C. Its own record lists a doubt.", "r²SCAN": -9.8, "r²SCAN+rVV10": -9.8, "PBEsol": -9.2, "RPBE": -9.3}, {"member": "S", "note": "With vacancies in equilibrium, r²SCAN has only about 10^-21 of the guests as interstitials at 400 °C. Its own record lists a doubt.", "r²SCAN": -9.3, "r²SCAN+rVV10": -9.4, "PBEsol": -9.2, "RPBE": -9.1}, {"member": "Cl", "note": "With vacancies in equilibrium, r²SCAN has only about 10^-23 of the guests as interstitials at 400 °C.", "r²SCAN": -8.2, "r²SCAN+rVV10": -8.2, "PBEsol": -8.0, "RPBE": -8.1}, {"member": "Ar", "note": "With vacancies in equilibrium, r²SCAN has only about 10^-33 of the guests as interstitials at 400 °C.", "r²SCAN": -8.6, "r²SCAN+rVV10": -8.6, "PBEsol": -8.3, "RPBE": -8.5}, {"member": "Br", "note": "With vacancies in equilibrium, r²SCAN has only about 10^-39 of the guests as interstitials at 400 °C. Its own record lists a doubt.", "r²SCAN": -8.3, "r²SCAN+rVV10": -8.3, "PBEsol": -8.3, "RPBE": -8.3}, {"member": "I", "note": "With vacancies in equilibrium, r²SCAN has only about 10^-55 of the guests as interstitials at 400 °C. Its own record lists a doubt.", "r²SCAN": -12.1, "r²SCAN+rVV10": -12.1, "PBEsol": -12.3, "RPBE": -11.9}], "agreement": {"margin": 0.3, "all methods": {"on_each_member's_sign": {"agree": 13, "disagree": 0}, "on_each_pair's_order": {"agree": 64, "disagree": 0, "too_close_to_tell": 14}}, "r²SCAN+rVV10 against r²SCAN": {"on_each_member's_sign": {"agree": 13, "disagree": 0}, "on_each_pair's_order": {"agree": 67, "disagree": 0, "too_close_to_tell": 11}, "mean_difference": -0.0385, "mean_absolute_difference_as_percent_of_the_mean_size": 0.4, "mean_absolute_difference_in_changes_between_members_as_percent_of_their_mean_size": 1.9}, "PBEsol against r²SCAN": {"on_each_member's_sign": {"agree": 12, "disagree": 0}, "on_each_pair's_order": {"agree": 56, "disagree": 0}, "mean_difference": 0.0667, "mean_absolute_difference_as_percent_of_the_mean_size": 2.1, "mean_absolute_difference_in_changes_between_members_as_percent_of_their_mean_size": 9.1}, "RPBE against r²SCAN": {"on_each_member's_sign": {"agree": 12, "disagree": 0}, "on_each_pair's_order": {"agree": 58, "disagree": 0, "too_close_to_tell": 8}, "mean_difference": 0.258, "mean_absolute_difference_as_percent_of_the_mean_size": 2.5, "mean_absolute_difference_in_changes_between_members_as_percent_of_their_mean_size": 6.7}}}]}